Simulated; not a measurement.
{"formula": "C5H3NO3S", "space_group": "Pna2_1", "property": "refractive index and optical absorption", "method": {"name": "r²SCAN+rVV10 by independent particles, moved to HSE06's gap, without excitons, local fields, phonons or spin–orbit coupling", "program": "dft", "known_error": "In our tests on three crystals of molecules or rare-gas atoms the refractive index was 6 to 9% too high, partly because their relaxed cells are denser than the measured ones."}, "notes": ["Local fields, which are strong in a molecule or a molecular ion, would lower the index most along its bonds, and can halve the birefringence, though they hardly changed a carbonate's.", "The onsets rest on HSE06's gap, which is too narrow in such crystals, and leave out excitons, which lower a real edge and so take back much of that error, or reverse it. In our two tests, that gap lay 0.3 and 0.4 eV above the measured edge of absorption.", "The remaining notes are on the crystal's structure and ground state.", "In a crystal of molecules, the gap in r²SCAN+rVV10 was typically 35 to 45% narrower than by G₀W₀ in our tests."], "values": {"refractive_index_at_long_wavelengths": 1.91, "electronic_permittivity": 3.64, "refractive_index_at_589_nm": 2.0, "refractive_index_at_589_nm_by_polarisation": {"along a": 2.0, "along b": 2.24, "along c": 1.73}, "birefringence_at_long_wavelengths": 0.397, "birefringence_at_589_nm": 0.512, "abbe_number": 11, "onset_of_direct_absorption_at_1_per_μm_eV": 3.23, "onset_above_band_gap_eV": 0.08, "onset_of_direct_absorption_at_10_per_μm_eV": 3.68, "direct_absorption_at_589_nm_per_μm": 0, "efficiency_of_an_ideal_solar_cell_0.5_μm_thick_by_direct_absorption_percent": 2.3}, "structure": {"cell": {"a": 11.252, "b": 13.846, "c": 3.758}, "sites": [["C", "4a", 0.0349, 0.114, 0], ["C", "4a", 0.096, 0.2038, 0.08], ["C", "4a", 0.1591, 0.3698, 0.1177], ["C", "4a", 0.2044, 0.2133, 0.2512], ["C", "4a", 0.2415, 0.3095, 0.274], ["H", "4a", 0.0725, 0.0488, 0.1252], ["H", "4a", 0.1779, 0.8353, 0.8986], ["H", "4a", 0.2541, 0.152, 0.3513], ["O", "4a", 0.0518, 0.8903, 0.3046], ["O", "4a", 0.0983, 0.515, 0.8991], ["O", "4a", 0.2532, 0.511, 0.2449], ["N", "4a", 0.1706, 0.472, 0.0862], ["S", "4a", 0.0371, 0.3126, 0.946]], "relaxed_in": "r²SCAN+rVV10", "starting_structure": "a measured one from the Crystallography Open Database"}, "ground_state": {"method": "r²SCAN+rVV10", "program": "dft", "energy_above_hull_meV_per_atom": 523, "magnetic_order": "none"}, "notes_on_the_results": {"notes": ["Every transition is moved up by 1.11 eV, which makes the least direct gap 3.19 eV, as in HSE06. The band gap in HSE06 is 3.15 eV, and without phonons nothing is absorbed between the two.", "The transition across r²SCAN+rVV10's least direct gap, at Γ, is forbidden or nearly so: its Kane energy 2|p|²/m is under 0.01 eV. The first transition at that point whose mean Kane energy is 1 eV or more lies 0.63 eV higher.", "Some polarisation reaches 1 per μm at 3.22 eV, and at 3.70 eV all of them do, a spread of 0.49 eV. By axis, it is first reached at 3.36 eV along a, 3.22 eV along b and 3.70 eV along c. In between, the strongest absorption falls back to 1.7 per μm, at 3.62 eV.", "Up to 10 eV, the mean ε₂, smoothed by 0.1 eV, has peaks of 6.4 at 4.1 eV, 2.8 at 5.4 eV, 2.5 at 7.6 eV and 3.2 at 8.8 eV.", "Sunlight (AM1.5G) offers 1.2 mA/cm² above the band gap of 3.15 eV, of which a film 500 nm thick on a mirror, with no reflection at its front, absorbs 0.9. With only the radiative loss of a perfect absorber with that gap, a film's efficiency would be 2.3%."]}, "run_times": {"this_property": ["HSE06 single point with band energies (52 atoms, 24 k-points, bands at 5 k-points): 86 s on 32 vCPUs (Intel Xeon).", "r²SCAN+rVV10 single point with independent-particle optics (52 atoms, 32 k-points, 239 bands, k·p interpolation between the k-points): 35 s on 16 vCPUs (Intel Xeon).", "r²SCAN+rVV10 single point with independent-particle optics (52 atoms, 32 k-points, 1 k-point for the optics, 70 empty bands): 45 s on 16 vCPUs (AMD EPYC).", "Together these used 67 vCPU-minutes."]}}